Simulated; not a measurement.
{"series": "Guests put into the same voids of amorphous Ru₅₀Zr₅₀, in which only the guest changes", "guest": "Au", "host": "amorphous Ru₅₀Zr₅₀", "what": "One extra Au atom, put in turn into each cell's roomiest void and the roomiest that lies 4.5 Å or more from that, and the lowest way that was found out of the place in which it comes to rest. That can be the site of a host atom, which it has pushed away. These are single hops, often uphill or with neighbours moving too, and not a path across the film.", "method": "Plane-wave PAW DFT in our DFT code, in neutral cells at the host's own lattice, with a Gaussian smearing of 0.1 eV and no vibrational terms. r²SCAN relaxed the atoms to about 0.025 eV/Å, and ran climbing-image elastic bands to 0.06, at the one k-point (¼, ¼, ¼) and without the program's default test that a top has only one unstable direction. Its energies are single points with a search for lower electronic states, on a shifted 2×2×2 mesh, with a smooth cutoff centred on 510 eV, and are extrapolated to no smearing. PBEsol and RPBE have the same structures, scaled to the host's volume in that functional, with no relaxation or search of their own, so a very low barrier can come out negative. They start from r²SCAN's state, or for a foreign guest from V to Ni afresh, with a moment on it.", "search": "The learned potential PET-MAD-S 1.6 let the guest fall, up to six times, to any lower state that it found within 2 Å or behind a barrier under 0.3 eV. It then pulled it in up to 16 directions until it rested in a well 2 Å or more away, and relaxed up to six of those paths. r²SCAN ran up to four of the lowest. From r²SCAN's start, another learned potential then made bands to up to 32 points around the guest, and r²SCAN ran up to three of the lowest. Where r²SCAN met a lower start, both searches proposed again from there, for up to six rounds in all. r²SCAN's lowest band from the last start that moves the guest 1.8 Å or more is given, with any that ends in a well preferred.", "definitions": "The solution energy is the cell's with the guest, less the host's and that of an atom of the guest's element. Where the host relaxed to a lower state once the guest was taken out, that state is the reference (host_settled_by_eV). The barrier is the path's top over its start, and the top over the element is the sum of those two. Any settling of the glass along the path counts in its top and end. An element's reference is its crystal, relaxed in each functional: face-centred cubic Au. A rate is (kT/h) exp(−barrier/kT), with that prefactor assumed, for a guest that is already at the start. It ignores the hop back, and so is no rate of diffusion. Neighbours lie within 0.45 Å of the sum of the two covalent radii. Charges and volumes are Bader's, and are null where the program warned of unstable basins at or beside the guest, and for Be, whose charges proved erratic. Moments are Hirshfeld's, and in a host that is otherwise no magnet a small one on the cell alone may be an artefact. atoms_near lists those within 3.6 Å of the guest, by their x, y and z from it in Å. band is at the one k-point, and gives each image's distance of the guest from its start in Å, and its energy in eV. Of the other bands, an unfinished one was usually stopped as too high, so its top is no saddle, and one to no well ends under 0.05 eV below its top. band's_warnings are the program's own codes. estimated_change_at_a_relaxed_volume_eV comes from the pressures and the bulk modulus, and isn't included in any value.", "lab_check": "This missed its check. In 16 scored cases in glasses of metals alone, the main method's mean barrier was on average 48% from the measured activation energy of diffusion (Hahn et al., 1987; Dörner and Mehrer, 1991; Sharma et al., 1994; Faupel et al., 2003; Rigoni et al., 2024), and too low in all, where our mark was 20%. So these single hops' barriers and rates shouldn't be taken for those of long-range diffusion. Changes between guests in one glass were off by a mean of 0.18 eV, or 65% of their measured size, and 8 of the 8 over 0.3 eV had the right sign. Ag's mean barrier in CuZr was 32% over a doubtful measurement that we had set aside beforehand. No solution energy was checked.", "known_errors": "Sites differ, so in nitrides and carbides a case's mean solution energy has a standard error of about 0.24 eV (34% of its typical size), and its mean barrier one of 0.23 eV (18%). In other hosts those are 0.16 eV (26%) and 0.18 eV (16%). A missed path leaves a barrier too high, and a missed site leaves a solution energy too high and usually its barrier too low. A settling of the glass that no run exposed counts as binding, and leaves a solution energy too low. The later rounds of the search lowered the first round's top by over 0.1 eV in 161 of 791 voids. In 5% of hops the motion across the top is chiefly the host's, so the barrier of the guest's own step may differ. In 15 cases, a search twice as hard from another seed moved 90 solution energies by a mean of 0.24 eV (31% of their mean size): 22 down and 14 up by over 0.1 eV, and at worst by 2.0. It moved 88 barriers by a mean of 0.29 eV (22% of their mean size): 22 down and 24 up by over 0.1 eV, and at worst by 2.5. It moved those 15 cases' mean barriers by a mean of 0.16 eV (12% of their mean size). Going from the one k-point to the mesh moved 1309 barriers of voids and vacancies by a mean of 0.05 eV (5% of their mean size), and a 3×3×3 mesh then moved 16 voids' barriers by a mean of 0.02 eV (1% of their mean size). VASP's r²SCAN, on the same structures, differed from 23 barriers by a mean of 0.005 eV (0.5% of their mean size). The test of a top's order left 13 voids' barriers unchanged, 12 of them in metallic glasses. Three more, in trial cells of nitrides, gave no comparison, as the repeat found a lower start. No larger cell was tried.", "the_host": {"cells": "3 periodic cells with no surface, chosen from four or five for a low energy and no strong Bragg peak, though so small a cell can be partly ordered or demixed. Learned potentials quenched them from the melt (NEP89, under 1 GPa, at about 7 and 30 K/ps; PET-MAD-S 1.6 at about 50 K/ps). The learned PET-MAD-S 1.6 annealed each briefly and kept whichever of 570 or more local disturbances, swaps of unlike atoms among them, lowered it, and r²SCAN relaxed it to about zero stress. Such a glass can still settle further, and a deposited film can be more porous, less pure or crystalline.", "atoms_in_a_cell": {"Ru": 50, "Zr": 50}, "in_r²SCAN_without_spin": {"density_g_cm3": 8.82, "one_cell's_rough_bulk_modulus_GPa": 170, "states_at_the_Fermi_level_per_eV_and_atom": 0.71}}, "over_the_voids": {"solution_energy_eV": {"count": 6, "mean": {"r²SCAN": -0.39, "PBEsol": -0.43, "RPBE": -0.33}, "r²SCAN's_range": [-0.09], "r²SCAN's_standard_error": 0.1, "methods'_agreement_beyond_0.05_eV": {"on_each_member's_sign": {"agree": 5, "disagree": 0, "too_close_to_tell": 1}, "on_each_pair's_order": {"agree": 14, "disagree": 0, "too_close_to_tell": 1}}}, "barrier_eV": {"count": 6, "mean": {"r²SCAN": 1.02, "PBEsol": 1.02, "RPBE": 0.92}, "r²SCAN's_range": [1.38], "r²SCAN's_standard_error": 0.15, "methods'_agreement_beyond_0.05_eV": {"on_each_member's_sign": {"agree": 6, "disagree": 0}, "on_each_pair's_order": {"agree": 13, "disagree": 0, "too_close_to_tell": 2}}}, "top_over_the_element_eV": {"count": 6, "mean": {"r²SCAN": 0.64, "PBEsol": 0.59, "RPBE": 0.59}, "r²SCAN's_range": [0.37, 0.97], "r²SCAN's_standard_error": 0.1, "methods'_agreement_beyond_0.05_eV": {"on_each_member's_sign": {"agree": 6, "disagree": 0}, "on_each_pair's_order": {"agree": 11, "disagree": 2, "too_close_to_tell": 2}}}}, "voids": [{"cell": 1, "took_the_site_of_a_host_atom": "Ru", "solution_energy_eV": {"PBEsol": -0.93, "RPBE": -0.73}, "barrier_eV": {"r²SCAN": 1.38, "PBEsol": 1.48, "RPBE": 1.32}, "top_over_the_element_eV": {"r²SCAN": 0.66, "PBEsol": 0.55, "RPBE": 0.59}, "end_over_start_eV": {"r²SCAN": 1.18, "PBEsol": 1.32, "RPBE": 1.19}, "log10_of_the_hop's_rate_per_s": {"100 °C": {"r²SCAN": -5.8, "PBEsol": -7.1, "RPBE": -4.9, "spread": 2.2}, "400 °C": {"r²SCAN": 2.8, "PBEsol": 2.1, "RPBE": 3.3, "spread": 1.2}}, "in_r²SCAN": {"start's_distance_from_the_void_Å": 1.8, "at_the_start": {"neighbours": {"Ru": {"count": 4, "shortest_Å": 2.73, "mean_Å": 2.81}, "Zr": {"count": 6, "shortest_Å": 2.84, "mean_Å": 2.94}}, "charge_e": -1.25, "volume_Å³": 23.0, "moment_μB": 0.0, "atoms_near": "Ru -0.16 -2.61 0.79; Ru -2.36 0.83 -1.24; Zr 0.69 1.59 2.25; Ru 1.72 -0.99 2.06; Ru -0.72 2.78 0.08; Zr 0.79 1.97 -1.94; Zr 2.87 0.57 -0.16; Zr -2.65 0.05 1.27; Zr -1.95 -2.07 -1.03; Zr 1.02 -2.17 -1.88; Ru 2.68 -2.31 0.08"}, "host_atoms_displaced_over_1_Å_at_the_start": {"Ru": 1}, "rise_in_the_cell's_pressure_on_insertion_GPa": 1.43, "estimated_change_at_a_relaxed_volume_eV": {"solution_energy": -0.07, "barrier": -0.06}, "at_the_top": {"neighbours": {"Ru": {"count": 4, "shortest_Å": 2.7, "mean_Å": 2.82}, "Zr": {"count": 5, "shortest_Å": 2.65, "mean_Å": 2.92}}, "charge_e": -1.09, "volume_Å³": 23.4, "moment_μB": 0.0, "atoms_near": "Zr -0.61 2.20 -1.34; Ru 0.69 -0.80 2.48; Ru 1.21 -2.39 0.59; Zr -0.59 -2.25 -1.49; Ru -1.49 -2.07 1.18; Zr 2.11 1.51 1.23; Ru -0.18 -0.18 -3.01; Zr -0.98 1.63 2.39; Zr 2.44 -1.14 -1.82; Ru 3.21 -0.76 1.00"}, "moving_most_across_the_top": "the guest", "at_the_end": {"neighbours": {"Ru": {"count": 7, "shortest_Å": 2.71, "mean_Å": 2.97}, "Zr": {"count": 5, "shortest_Å": 2.67, "mean_Å": 2.92}}, "charge_e": -1.08, "volume_Å³": 22.3, "moment_μB": 0.0}, "jump_Å": 2.34, "neighbours_left_behind": 4, "other_atoms_that_moved_over_1_Å": ["Zr 1.7", "Ru 1.6"], "band": [[0.0, 0.0], [0.1, 0.27], [0.1, 0.53], [0.3, 0.7], [0.9, 1.16], [1.6, 1.38], [1.9, 1.35], [2.3, 1.26]], "other_bands'_tops_eV": ["2.43", "2.70 (unfinished)", "2.80 (unfinished)", "2.90 (unfinished)", "2.95 (unfinished)"], "moved_with_spin": false, "rise_in_the_cell's_pressure_from_start_to_top_GPa": 0.49}}, {"cell": 1, "solution_energy_eV": {"r²SCAN": -0.28, "PBEsol": -0.23, "RPBE": -0.15}, "barrier_eV": {"r²SCAN": 1.18, "PBEsol": 1.27, "RPBE": 1.1}, "top_over_the_element_eV": {"r²SCAN": 0.9, "PBEsol": 1.04, "RPBE": 0.95}, "end_over_start_eV": {"r²SCAN": 0.91, "PBEsol": 0.96, "RPBE": 0.9}, "log10_of_the_hop's_rate_per_s": {"100 °C": {"r²SCAN": -3.0, "PBEsol": -4.3, "RPBE": -2.0, "spread": 2.3}, "400 °C": {"r²SCAN": 4.3, "PBEsol": 3.6, "RPBE": 4.9, "spread": 1.3}}, "in_r²SCAN": {"start's_distance_from_the_void_Å": 0.9, "at_the_start": {"neighbours": {"Ru": {"count": 4, "shortest_Å": 2.91, "mean_Å": 3.06}, "Zr": {"count": 7, "shortest_Å": 2.73, "mean_Å": 2.91}}, "charge_e": -1.49, "volume_Å³": 24.4, "moment_μB": 0.0, "atoms_near": "Zr 0.72 -1.69 2.02; Zr -1.64 -0.34 -2.18; Zr 1.60 -0.25 -2.27; Zr 0.76 2.72 0.11; Ru 1.28 1.23 2.31; Zr -1.55 1.61 1.97; Zr -2.25 -1.90 0.44; Ru 0.03 2.03 -2.33; Ru -2.16 2.18 -0.60; Ru 1.89 -2.46 -0.41; Zr 3.19 0.46 0.72"}, "host_atoms_displaced_over_1_Å_at_the_start": {"Ru": 1, "Zr": 5}, "rise_in_the_cell's_pressure_on_insertion_GPa": 1.59, "estimated_change_at_a_relaxed_volume_eV": {"solution_energy": -0.09, "barrier": -0.08}, "at_the_top": {"neighbours": {"Ru": {"count": 1, "shortest_Å": 2.67, "mean_Å": 2.67}, "Zr": {"count": 6, "shortest_Å": 2.61, "mean_Å": 2.82}}, "charge_e": -1.45, "volume_Å³": 25.4, "moment_μB": 0.0, "atoms_near": "Zr 0.75 -0.22 2.49; Zr -1.56 1.30 -1.70; Ru 2.35 -1.26 -0.06; Zr -2.56 -0.61 0.72; Zr 1.68 1.14 -1.88; Zr -0.23 -2.06 -2.02; Zr 0.17 -3.07 1.12"}, "moving_most_across_the_top": "the guest", "at_the_end": {"neighbours": {"Ru": {"count": 5, "shortest_Å": 2.7, "mean_Å": 2.97}, "Zr": {"count": 6, "shortest_Å": 2.71, "mean_Å": 2.84}}, "charge_e": -1.4, "volume_Å³": 23.4, "moment_μB": 0.0}, "jump_Å": 2.52, "neighbours_left_behind": 6, "other_atoms_that_moved_over_1_Å": ["Zr 1.2"], "band": [[0.0, 0.0], [0.2, 0.16], [0.8, 0.89], [1.4, 1.22], [1.9, 1.14], [2.3, 0.99], [2.5, 0.93]], "other_bands'_tops_eV": ["1.22", "1.22", "1.22", "2.33", "2.52 (unfinished)"], "moved_with_spin": false, "rise_in_the_cell's_pressure_from_start_to_top_GPa": 0.6}}, {"cell": 2, "took_the_site_of_a_host_atom": "Ru", "solution_energy_eV": {"r²SCAN": -0.41, "PBEsol": -0.41, "RPBE": -0.42}, "barrier_eV": {"r²SCAN": 1.38, "PBEsol": 1.48, "RPBE": 1.24}, "top_over_the_element_eV": {"r²SCAN": 0.97, "PBEsol": 1.07, "RPBE": 0.83}, "end_over_start_eV": {"r²SCAN": 0.91, "PBEsol": 0.99, "RPBE": 0.85}, "log10_of_the_hop's_rate_per_s": {"100 °C": {"r²SCAN": -5.8, "PBEsol": -7.0, "RPBE": -3.9, "spread": 3.1}, "400 °C": {"r²SCAN": 2.8, "PBEsol": 2.1, "RPBE": 3.8, "spread": 1.7}}, "in_r²SCAN": {"start's_distance_from_the_void_Å": 1.9, "at_the_start": {"neighbours": {"Ru": {"count": 3, "shortest_Å": 2.84, "mean_Å": 2.96}, "Zr": {"count": 8, "shortest_Å": 2.75, "mean_Å": 3.02}}, "charge_e": -1.63, "volume_Å³": 25.8, "moment_μB": 0.0, "atoms_near": "Zr 1.83 2.06 0.03; Zr -1.14 -1.15 2.27; Ru -0.48 -1.43 -2.41; Zr -2.91 0.04 -0.36; Ru -1.74 -2.34 -0.32; Zr -0.01 1.22 -2.67; Zr 0.92 -2.83 0.19; Zr 2.41 -0.51 -1.83; Ru -1.57 2.51 -0.91; Zr 1.23 0.70 2.85; Zr -2.01 2.15 1.91"}, "host_atoms_displaced_over_1_Å_at_the_start": {"Ru": 3}, "rise_in_the_cell's_pressure_on_insertion_GPa": 1.97, "estimated_change_at_a_relaxed_volume_eV": {"solution_energy": -0.13, "barrier": -0.11}, "at_the_top": {"neighbours": {"Ru": {"count": 2, "shortest_Å": 2.95, "mean_Å": 3.09}, "Zr": {"count": 7, "shortest_Å": 2.7, "mean_Å": 2.9}}, "charge_e": -1.58, "volume_Å³": 25.8, "moment_μB": 0.0, "atoms_near": "Zr -1.00 2.24 1.12; Zr 0.21 -2.74 0.02; Zr 1.78 -0.78 -2.01; Zr -0.89 0.96 -2.53; Zr 0.67 0.10 2.81; Zr -1.97 -0.98 1.96; Ru 1.33 2.12 -1.57; Ru -1.17 -1.71 -2.48; Zr 2.75 -1.45 1.21; Ru -2.52 -2.44 -0.42"}, "moving_most_across_the_top": "the guest", "at_the_end": {"neighbours": {"Ru": {"count": 2, "shortest_Å": 2.73, "mean_Å": 2.84}, "Zr": {"count": 8, "shortest_Å": 2.78, "mean_Å": 2.98}}, "charge_e": -1.71, "volume_Å³": 26.0, "moment_μB": 0.0}, "jump_Å": 2.0, "neighbours_left_behind": 6, "other_atoms_that_moved_over_1_Å": ["Zr 2.4", "Ru 1.4", "Ru 1.3", "Ru 1.2", "Zr 1.2", "Zr 1.1"], "band": [[0.0, 0.0], [0.1, 0.25], [0.3, 0.91], [0.1, 1.3], [0.1, 1.29], [0.8, 1.42], [2.0, 0.87]], "other_bands'_tops_eV": ["1.99", "3.60 (unfinished)", "3.92 (unfinished)", "2.59 (unfinished)", "3.24 (unfinished)"], "moved_with_spin": false, "rise_in_the_cell's_pressure_from_start_to_top_GPa": 0.73}}, {"cell": 2, "solution_energy_eV": {"r²SCAN": -0.18, "PBEsol": -0.17, "RPBE": -0.16}, "barrier_eV": {"r²SCAN": 0.61, "PBEsol": 0.46, "RPBE": 0.47}, "top_over_the_element_eV": {"r²SCAN": 0.43, "PBEsol": 0.29, "RPBE": 0.31}, "end_over_start_eV": {"r²SCAN": 0.33, "PBEsol": 0.41, "RPBE": 0.32}, "log10_of_the_hop's_rate_per_s": {"100 °C": {"r²SCAN": 4.6, "PBEsol": 6.7, "RPBE": 6.5, "spread": 2.1}, "400 °C": {"r²SCAN": 8.5, "PBEsol": 9.7, "RPBE": 9.6, "spread": 1.2}}, "in_r²SCAN": {"start's_distance_from_the_void_Å": 1.3, "at_the_start": {"neighbours": {"Ru": {"count": 4, "shortest_Å": 2.8, "mean_Å": 2.93}, "Zr": {"count": 7, "shortest_Å": 2.71, "mean_Å": 3.01}}, "charge_e": -1.35, "volume_Å³": 23.7, "moment_μB": 0.0, "atoms_near": "Zr 1.45 -2.29 -0.07; Zr -1.65 1.31 1.77; Ru 0.86 2.52 0.89; Ru -2.71 -0.84 -0.46; Zr 0.36 2.26 -1.80; Zr -0.40 -0.61 -2.82; Ru 1.64 0.69 2.35; Zr 2.92 0.91 -0.24; Ru 0.05 -1.36 2.76; Zr -1.64 -2.54 1.07; Ru 2.05 0.22 -2.77; Zr -2.84 1.60 -1.35"}, "host_atoms_displaced_over_1_Å_at_the_start": {"Zr": 1}, "rise_in_the_cell's_pressure_on_insertion_GPa": 1.72, "estimated_change_at_a_relaxed_volume_eV": {"solution_energy": -0.1, "barrier": -0.01}, "at_the_top": {"neighbours": {"Ru": {"count": 1, "shortest_Å": 2.57, "mean_Å": 2.57}, "Zr": {"count": 8, "shortest_Å": 2.71, "mean_Å": 2.97}}, "charge_e": -1.66, "volume_Å³": 26.2, "moment_μB": 0.0, "atoms_near": "Ru -2.35 -0.08 1.04; Zr 1.00 -0.12 -2.52; Zr 2.29 -1.27 0.71; Zr 1.36 2.49 -0.89; Zr -1.88 2.31 -0.52; Zr -0.24 1.72 2.47; Zr -0.72 -2.10 2.09; Zr -2.02 -0.46 -2.26; Zr 0.29 -3.05 -1.02"}, "moving_most_across_the_top": "the guest", "at_the_end": {"neighbours": {"Ru": {"count": 2, "shortest_Å": 2.63, "mean_Å": 2.91}, "Zr": {"count": 7, "shortest_Å": 2.77, "mean_Å": 2.86}}, "charge_e": -1.71, "volume_Å³": 25.4, "moment_μB": 0.0}, "jump_Å": 2.93, "neighbours_left_behind": 6, "other_atoms_that_moved_over_1_Å": ["Ru 1.7", "Zr 1.7"], "band": [[0.0, 0.0], [0.0, 0.05], [0.1, 0.1], [0.3, 0.12], [0.9, 0.51], [1.5, 0.64], [1.8, 0.54], [2.2, 0.55], [2.3, 0.44], [2.6, 0.42], [2.9, 0.37]], "other_bands'_tops_eV": ["0.77", "1.32", "1.38 (unfinished)", "1.66 (unfinished)", "1.90 (unfinished)"], "moved_with_spin": false, "rise_in_the_cell's_pressure_from_start_to_top_GPa": 0.07}}, {"cell": 3, "solution_energy_eV": {"r²SCAN": -0.64, "PBEsol": -0.79, "RPBE": -0.54}, "barrier_eV": {"r²SCAN": 1.02, "PBEsol": 1.01, "RPBE": 0.94}, "top_over_the_element_eV": {"r²SCAN": 0.37, "PBEsol": 0.22, "RPBE": 0.4}, "end_over_start_eV": {"r²SCAN": 0.8, "PBEsol": 0.82, "RPBE": 0.76}, "log10_of_the_hop's_rate_per_s": {"100 °C": {"r²SCAN": -0.8, "PBEsol": -0.8, "RPBE": 0.1, "spread": 0.9}, "400 °C": {"r²SCAN": 5.5, "PBEsol": 5.6, "RPBE": 6.1, "spread": 0.6}}, "in_r²SCAN": {"start's_distance_from_the_void_Å": 2.4, "at_the_start": {"neighbours": {"Ru": {"count": 3, "shortest_Å": 2.9, "mean_Å": 2.94}, "Zr": {"count": 7, "shortest_Å": 2.68, "mean_Å": 2.87}}, "charge_e": -1.62, "volume_Å³": 24.4, "moment_μB": 0.0, "atoms_near": "Zr -1.68 -2.04 -0.46; Zr -1.23 2.42 0.48; Zr 1.10 1.86 -1.74; Zr 0.99 0.78 2.51; Zr 2.22 -1.78 0.12; Ru 0.03 -0.85 -2.77; Ru 2.78 0.86 0.32; Ru 0.25 -2.24 1.97; Zr -2.08 -0.52 2.19; Zr -1.85 0.73 -2.42"}, "host_atoms_displaced_over_1_Å_at_the_start": {"Ru": 1, "Zr": 2}, "rise_in_the_cell's_pressure_on_insertion_GPa": 0.75, "estimated_change_at_a_relaxed_volume_eV": {"solution_energy": -0.02, "barrier": -0.03}, "at_the_top": {"neighbours": {"Ru": {"count": 4, "shortest_Å": 2.64, "mean_Å": 2.91}, "Zr": {"count": 6, "shortest_Å": 2.72, "mean_Å": 2.85}}, "charge_e": -1.35, "volume_Å³": 22.8, "moment_μB": 0.0, "atoms_near": "Ru -2.24 -0.45 -1.33; Zr 0.84 -1.42 2.17; Zr -0.44 2.69 0.20; Zr 0.27 -1.99 -1.87; Zr 2.45 1.21 -0.38; Ru 1.33 1.34 2.09; Zr -2.45 -0.64 1.33; Ru -1.11 -2.63 0.63; Ru 2.80 -1.65 0.28; Zr 0.51 1.45 -2.93; Ru 2.49 -0.65 -2.31"}, "moving_most_across_the_top": "the guest", "at_the_end": {"neighbours": {"Ru": {"count": 5, "shortest_Å": 2.63, "mean_Å": 2.85}, "Zr": {"count": 6, "shortest_Å": 2.68, "mean_Å": 2.86}}, "charge_e": -1.3, "volume_Å³": 21.2, "moment_μB": 0.0}, "jump_Å": 2.99, "neighbours_left_behind": 5, "other_atoms_that_moved_over_1_Å": ["Zr 1.4"], "band": [[0.0, 0.0], [0.3, 0.21], [0.8, 0.51], [1.6, 0.58], [1.8, 0.62], [2.1, 0.8], [2.5, 0.97], [2.8, 0.82], [3.0]], "other_bands'_tops_eV": ["0.97", "1.42", "1.42", "1.58 (unfinished)"], "moved_with_spin": false, "rise_in_the_cell's_pressure_from_start_to_top_GPa": 0.5}}, {"cell": 3, "solution_energy_eV": {"r²SCAN": -0.09, "PBEsol": -0.07, "RPBE": -0.01}, "end_over_start_eV": {"PBEsol": 0.17, "RPBE": 0.24}, "log10_of_the_hop's_rate_per_s": {"100 °C": {"r²SCAN": 5.3, "PBEsol": 6.9, "RPBE": 6.8, "spread": 1.6}, "400 °C": {"r²SCAN": 8.9, "PBEsol": 9.8, "RPBE": 9.8, "spread": 0.9}}, "in_r²SCAN": {"start's_distance_from_the_void_Å": 1.1, "at_the_start": {"neighbours": {"Ru": {"count": 4, "shortest_Å": 2.66, "mean_Å": 2.97}, "Zr": {"count": 6, "shortest_Å": 2.59, "mean_Å": 2.83}}, "charge_e": -1.38, "volume_Å³": 23.0, "moment_μB": 0.0, "atoms_near": "Zr 1.41 2.12 -0.44; Ru -1.77 -1.80 0.83; Zr 0.42 -1.17 2.46; Zr -1.20 0.20 -2.52; Zr -0.06 -2.62 -1.11; Zr -1.09 1.86 2.02; Ru 1.60 -0.96 -2.33; Zr 2.91 -0.71 0.12; Ru -3.04 0.18 -0.38; Ru 1.41 1.78 2.22"}, "host_atoms_displaced_over_1_Å_at_the_start": {}, "rise_in_the_cell's_pressure_on_insertion_GPa": 1.45, "estimated_change_at_a_relaxed_volume_eV": {"solution_energy": -0.07, "barrier": -0.01}, "at_the_top": {"neighbours": {"Ru": {"count": 4, "shortest_Å": 2.75, "mean_Å": 2.9}, "Zr": {"count": 6, "shortest_Å": 2.64, "mean_Å": 2.97}}, "charge_e": -1.19, "volume_Å³": 23.7, "moment_μB": 0.0, "atoms_near": "Zr 1.78 -1.93 -0.31; Zr -0.26 2.64 -0.34; Ru -1.83 1.24 1.65; Zr -2.59 -0.97 0.17; Ru -0.60 -2.11 -1.74; Ru 2.26 1.77 0.18; Zr -0.54 -1.39 2.76; Ru -0.36 -3.07 0.80; Zr 1.94 0.92 -2.45; Zr 2.23 0.43 2.47; Ru -2.76 1.84 -1.04"}, "moving_most_across_the_top": "the guest", "at_the_end": {"neighbours": {"Ru": {"count": 5, "shortest_Å": 2.83, "mean_Å": 2.98}, "Zr": {"count": 6, "shortest_Å": 2.74, "mean_Å": 2.92}}, "charge_e": -1.22, "volume_Å³": 23.7, "moment_μB": 0.0}, "jump_Å": 2.75, "neighbours_left_behind": 5, "other_atoms_that_moved_over_1_Å": ["Zr 1.3", "Zr 1.0"], "band": [[0.0, 0.0], [0.7, 0.16], [1.2, 0.11], [1.6, 0.02], [1.4, 0.11], [1.5, 0.24], [1.9, 0.16], [2.2, 0.53], [2.6], [2.8, 0.62], [2.8, 0.47]], "other_bands'_tops_eV": ["1.35", "1.20 (unfinished)", "1.21 (unfinished)", "1.30 (unfinished)", "1.62 (unfinished)"], "proposed_paths_that_gave_no_band": 1, "moved_with_spin": false, "rise_in_the_cell's_pressure_from_start_to_top_GPa": 0.06}}], "run_times": ["a search for paths on the learned potential PET-MAD-S 1.6 (101 atoms): 2,424 s on 16 vCPUs (Intel Xeon).", "r²SCAN relaxations and elastic bands in our DFT code, for a guest in a void, 18 runs (101 atoms): 47 to 173 s each on one H100.", "searches for saddles and their ends with a learned potential, and not DFT, 9 runs (101 atoms): 50 to 220 s each on one shared H100.", "searches for lower electronic states, and single points in r²SCAN, PBEsol and RPBE, in our DFT code, 7 runs (100 to 101 atoms): 48 to 140 s each on one H100.", "a search for paths on the learned potential PET-MAD-S 1.6, 3 runs (101 atoms): 1,456 to 2,012 s each on 4 vCPUs (Intel Xeon).", "r²SCAN relaxation of an element's crystal in our DFT code (1 atoms): 7 s on 8 vCPUs (AMD EPYC).", "PBEsol relaxation of an element's crystal in our DFT code (1 atoms): 7 s on 8 vCPUs (AMD EPYC).", "RPBE relaxation of an element's crystal in our DFT code (1 atoms): 7 s on 8 vCPUs (AMD EPYC).", "searches for lower electronic states, and single points in r²SCAN, PBEsol and RPBE, in our DFT code, 2 runs (100 atoms): 42 to 43 s each on one H200."]}